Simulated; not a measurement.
{"formula": "BaTeS3", "space_group": "Pnma", "property": "point defect", "of": {"defect": "Cl on S's site", "site": ["S", "4c", 0.1309, 0.25, 0.5556]}, "method": {"name": "r²SCAN+rVV10 supercell at one k-point, searched from several starting structures in PBEsol, corrected for its size, and set against HSE06's band edges", "program": "VASP 6.6.1, with our DFT code for the band edges and the permittivity, and pydefect 0.10.1 for the correction"}, "notes": ["Charges from +1 to −1 were calculated, in a supercell of 60 atoms whose images lie 10.2 Å apart. There, at one mean-value k-point, away from Γ, VASP relaxed eleven defect structures with PBEsol, and then, with r²SCAN+rVV10, the best at each charge that the defect held. A relaxation stops, often at its first step in the second functional, once it is predicted to gain under 4 meV more in the first or 8 meV in the second, and that gain is counted. One that runs out of steps may have up to 50 meV left. The size correction (after Kumagai and Oba) uses a static permittivity of 11.0 to 17.4 by axis. Of two sites it is on the one that is lowest at a charge of +1, by 0.01 eV in PBEsol. Its other charges were started only there, and on another site its levels may differ.", "The remaining notes are on the crystal's structure and ground state.", "The gap in r²SCAN+rVV10 is typically 20 to 30% too narrow, by our tests."], "caution": "Some of these results are doubtful; see the notes after them.", "values": {"host_band_gap_eV": 2.68, "stable_charges": [1, 0, -1], "transition_levels": [{"charges": "+1/0", "above_valence_band_eV": 1.39, "below_conduction_band_eV": 1.29}, {"charges": "0/-1", "above_valence_band_eV": 1.68, "below_conduction_band_eV": 1.0}], "formation_energy_with_fermi_level_at_valence_band_top_eV": {"+1": -0.22, "0": 1.17, "-1": 2.84}, "formation_energy_with_fermi_level_in_mid_gap_eV": 1.12, "growth_for_these_energies": {"favours_the_defect": "most", "chemical_potentials_from_elements_at_0_K_eV": {"Cl": -1.82, "S": 0.0}, "in_equilibrium_with": ["elemental S", "elemental Te", "solid BaCl₂ from the Materials Project"]}, "unpaired_electrons": {"+1": 0, "0": 1, "-1": 0}, "capture_of_a_carrier": {"charge_before": 0, "captures": "hole", "zero_phonon_line_eV": 1.39, "relaxation_energy_eV": 0.8, "mean_phonon_energy_meV": 19, "huang_rhys_factor": 43.3, "classical_barrier_to_nonradiative_capture_eV": 0.11, "emission_peak_if_radiative_eV": 0.58, "emission_width_at_300_K_eV": 0.49}}, "structure": {"cell": {"a": 7.435, "b": 6.912, "c": 10.981}, "sites": [["Ba", "4c", 0.245, 0.25, 0.0869], ["Te", "4c", 0.4767, 0.25, 0.7552], ["S", "4c", 0.1309, 0.25, 0.5556], ["S", "8d", 0.1232, 0.514, 0.8416]], "relaxed_in": "r²SCAN+rVV10", "starting_structure": "a calculated one from the Materials Project"}, "ground_state": {"method": "r²SCAN+rVV10", "program": "our DFT code", "energy_above_hull_meV_per_atom": 0, "magnetic_order": "none"}, "notes_on_the_results": {"notes": ["Aligned by the mean electrostatic potential, HSE06's valence-band top lies 0.33 eV below r²SCAN+rVV10's, and its conduction-band bottom 0.25 eV above r²SCAN+rVV10's, whose gap is 2.11 eV with the supercell's settings. These values leave out spin–orbit coupling, which narrows the ground state's gap by 0.03 eV. Unless it is said below, a deep level stays put while those edges move, so its depth changes by that edge's shift.", "At a charge of +1, it has 2 Te at 2.79 to 3.45 Å, 3 Ba at 3.22 to 3.77 Å and 2 S at 3.32 to 3.38 Å, where S had 2 Te at 2.37 to 3.38 Å, 3 Ba at 3.27 to 3.59 Å and 2 S at 3.39 Å. At a charge of 0, with one unpaired electron and 54% of the atoms' spin on one Te, it has 2 Te at 3.09 to 3.47 Å, 2 S at 3.14 to 3.17 Å and 3 Ba at 3.16 to 3.64 Å, where S had 2 Te at 2.37 to 3.38 Å and 3 Ba at 3.27 to 3.59 Å, and lies 0.4 Å off the site. At a charge of −1, it has 2 S at 3.00 to 3.02 Å, 3 Ba at 3.16 to 3.55 Å and 2 Te at 3.36 to 3.40 Å, where S had 2 Te at 2.37 to 3.38 Å and 3 Ba at 3.27 to 3.59 Å, and lies 0.6 Å off the site.", "At a charge of 0 the defect can capture a hole from the valence-band top, which frees 1.39 eV. The atoms then move, by 6.1 amu^½ Å in mass-weighted distance, and give 0.80 eV to phonons, so the emission peaks at 0.58 eV. Of that relaxation, 0.14 eV is the correction for the cell's size, mostly for the ions' polarisation beyond it. The motion and its forces are only those within the cell. By the forces that set off that motion, the phonons' mean energy is 19 meV, and so the Huang–Rhys factor is 43. That makes the band 0.29 eV wide at half its height in the cold, and 0.49 eV at 300 K. The two states' parabolas cross 0.11 eV up, which is the classical barrier to capture without light. Any error in HSE06's gap passes into these energies. Stiff modes rule the phonons' mean energy, so the Huang–Rhys factor is a lower bound. In our tests in GaN, this method's emission peaks were 0.15 to 0.9 eV too low.", "Cl₂ is taken as no richer than at 1000 K and 1 bar, and all else is at 0 K. With the Fermi level less than 0.22 eV above the valence-band top its energy is below zero, so it would form until it had pushed the Fermi level back.", "Only the nearest neighbours are listed, so longer bonds may be left out. HSE06 often makes so wide a gap too narrow, by a few tenths of an eV or, in the widest, by over 2 eV, so levels may lie further from one edge or both than is given, and one just inside the true gap may be missed. The edges' error also passes into the formation energies of charged states, and of those with a shallow or localised carrier."], "on_the_method": {"known_error": "Twenty donors' levels were 0.15 eV from measured ones on average, but the seven deeper than 0.1 eV were 0.4 off and the worst 1.4; formation energies were 0.5 eV off for Schottky and Frenkel pairs, nearly all in halides, and a like calculation of neutral oxygen vacancies was 0.8 eV off."}}, "run_times": {"this_property": ["Our DFT code, r²SCAN single point, 2 runs (20 atoms): 11 s (24 k-points) and 19 s (72 k-points) on 4 vCPUs (AMD EPYC).", "Our DFT code, r²SCAN single point with band energies, 2 runs (20 atoms, 24 k-points): 7 s (bands at 16 k-points) and 10 s (bands at 44 k-points) on 16 vCPUs (AMD EPYC).", "Our DFT code, r²SCAN single point with band energies (20 atoms, 24 k-points, bands at 14 k-points): 16 s on 4 vCPUs (AMD EPYC).", "Our DFT code, HSE06 single point with band energies (20 atoms, 24 k-points, bands at 3 k-points): 2.4 min on 32 vCPUs (AMD EPYC).", "Our DFT code, r²SCAN single point with band energies (20 atoms, 54 k-points, bands at 4 k-points): 27 s on 4 vCPUs (AMD EPYC).", "Our DFT code, r²SCAN DFPT Γ-point phonons, permittivity and Born charges with their ground state (20 atoms, 36 k-points, 75-point k-mesh for the density and further k-points of its own for the field's response): 2.1 min on 16 vCPUs (AMD EPYC).", "Our DFT code, r²SCAN DFPT Γ-point phonons with their ground state (20 atoms, 96 k-points): 2.2 min on 16 vCPUs (AMD EPYC).", "pydefect, finite-size charge corrections, 12 runs: 2 to 3 s each on 4 vCPUs, summing to 25 s.", "Its runs, timed or not, include those on the perfect crystal, and any on an element, but not those behind its hull of competing phases."]}}